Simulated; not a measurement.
{"reaction": "[Mn(HO₂)₂(H₂O)₄]⁺ + e⁻ ⇌ [Mn(HO₂)₂(H₂O)₄]", "what": "Reduction of Mn(III) with 2 × peroxide, at a net charge of +1, to Mn(II), with no proton", "ligand": {"name": "peroxide", "as_a_neutral_molecule": "H₂O₂", "SMILES_without_its_movable_protons,_and_with_its_donors_numbered": "[O-:1][O-:2]"}, "about": "An equilibrium in water at 25 °C and infinite dilution, of the sort that decides what wet etches, cleans and polishes dissolve and keep in solution. A complex here has one central atom, and is given in its lowest form found, with whatever number of bound waters that has. Ions and ligands are crossed to fill series, so many of these species would really precipitate, polymerise or react further, or form too slowly to be seen, and none of that is considered.", "series": ["Reduction of M(III) with 2 × peroxide, at a net charge of +1, to M(II), with no proton", "Reduction of Mn(III) with 2 × L, at a net charge of +1, to Mn(II), with no proton", "Reduction of Mn(III) with n × peroxide, at a net charge of +3 − n, to Mn(II), with no proton", "Reduction of Mn(III) with 2 × peroxide, at a net charge of q, to Mn(II), with no proton"], "method": {"solvent": "There are two models of the water, both inside a continuum. The fuller one gives each solute 12 explicit outer waters, beyond any that are bound to its centre. The other has no outer waters. The continuum has no hydrogen bonds, and hydrates small or highly charged ions too weakly, so without outer waters a reaction that neutralises charge is often too favourable by many powers of ten.", "structures": "The learned potential OrbMol-v2, with a cheap continuum and corrections from DFT, searched the number of bound waters, the donors, the protons' places, the shape and the conformation. The lowest forms were then relaxed in B3LYP-D4 by PySCF, in C-PCM water with SMD's radii, with def2-SVP on H to F, def2-TZVP on heavier atoms (less the main groups' f functions), and diffuse functions on N, chalcogens and halogens. They were ranked by their free energy in ωB97M-V, the main method, less 8 kJ/mol for each bound water, which is our estimate of its gain from outer waters. The lowest was given outer waters, as were any close second and any likely form with one or two more bound waters, which may last only among outer ones. The lowest of those was then taken, by that method and the potential's vibrations, or by DFT's own where those were in doubt. It's used in every method. The model with no outer waters uses the form from which that cluster was begun, which needn't be its own lowest. Except under its clusters, a species is described below as it is with no outer waters.", "outer_waters": "The learned potential searched about 250 arrangements of the outer waters on that form, and B3LYP-D4 relaxed the whole of the likeliest cluster in which the solute keeps its protons and ligands. Its vibrations are from one-sided differences of DFT's forces, less the potential's estimate of their anharmonic error. A solute X has the chemical potential of X(H₂O)₁₂, less that of (H₂O)₁₂ at a twelfth of the liquid's concentration. One minimum so stands for the liquid's many arrangements. Bound waters may come off as it relaxes, which leaves more than 12 outer ones, and those further ones are subtracted at water's own chemical potential. The solute's conformation isn't searched again among the waters, so it may keep an inner hydrogen bond that they would really open. A free ligand, or an ion with only water's ligands, usually has the mean of two or three independent searches. Any CCSD(T) value with outer waters is ωB97M-V's, plus what CCSD(T) changes in the reaction without them, in which each proton is for this counted as H₃O⁺ less H₂O. There is none if a species has another form among the waters.", "free_energies": "All methods share the terms for nuclear motion: a rigid rotor with B3LYP-D4's unscaled harmonic vibrations, from differences of its forces, with Grimme's free-rotor entropy for modes under about 100 cm⁻¹. Small imaginary wavenumbers, which waters' nearly free turns often give, count as real. The terms include the spin's multiplicity and the symmetry number, which for a complex and its clusters is that of its donors on the nearest ideal polyhedron, halved if it's chiral and its ligand isn't. A linear complex has the whole molecule's, if that is larger. Other forms, conformers and orbital degeneracy aren't counted. Solutes are at 1 mol/L, and water is the pure liquid.", "stand_ins": "So it searched again, with a closed-shell element standing in for the centre, for the forms of [Mn(HO₂)₂(H₂O)₄]⁺. DFT relaxed both results with the real element, and the second was taken if it was clearly lower or a new form.", "energies": "Final energies are single points by PySCF, in the def2-TZVPD basis with density fitting, in SMD's continuum of water at 25 °C, with SMD18's radii for Br and I and at least 2 Å for each metal. Elements past Kr have def2's scalar-relativistic core potentials, and there is no other relativity, no spin–orbit coupling and no counterpoise correction. The second continuum is C-PCM, with 1.2 times the van der Waals radii (1.32 Å for H, and at least 2.4 Å for metals) and no surface tensions. The values in a vacuum are on the same structures. There most ions with two or more negative charges don't bind their last electrons, which only the basis holds in. Open shells are unrestricted. Several fillings of the centre's open shell were tried where its levels lie close.", "water": "With outer waters, a water molecule's chemical potential is the step from (H₂O)₁₂ to (H₂O)₁₃, by the means of about 16 searches of each. Without them, it's that of one molecule in the continuum, at 55.34 mol/L.", "protons": "With outer waters, the proton's chemical potential is calculated, as the step from (H₂O)₁₂ to H⁺(H₂O)₁₂. Without them it isn't calculated: its hydration free energy is −1112.5 kJ/mol, which Tissandier and colleagues derived from measurements (as given by Kelly, Cramer and Truhlar, J. Phys. Chem. B 111, 408).", "electrons": "The electron is at the standard hydrogen electrode, with H₂ gas at 1 bar calculated in the same method.", "properties": "Charges, spins and Wiberg's bond orders are of ωB97M-V's orbitals in SMD, in intrinsic atomic orbitals that are built on the free atoms' Hartree–Fock orbitals. The frontier levels are that calculation's too, where the lowest empty one is often a diffuse state, and the dipole is about the centre of mass.", "tests": "Of 464 species that were searched again with twice the starts, 13 came out over 14 kJ/mol lower with outer waters, which is 2.5 powers of ten in a constant, and 13 as much higher. The largest fall was 25 kJ/mol. Of 925 searches of outer waters on ions that had several, 1 ended over 25 kJ/mol above their middle one, or the lower of two. Such a stray is left out, but wouldn't be noticed in a complex with a ligand, which nearly always has only one. In 189 reactions with no outer waters, ωB97M-V/def2-QZVPPD was 2.9 kJ/mol from the main method on average (4.2% of their free energies' mean size). In 189 reactions with no outer waters, ωB97M-V by Psi4 was 0.9 kJ/mol from the main method on average (1.3% of their free energies' mean size).", "runs": "The runs below include those on rival forms, whose warnings needn't apply to the forms that are used."}, "results": [{"model": "with 12 outer waters", "equation": "[Mn(HO₂)₂(H₂O)₄]⁺ + e⁻ ⇌ [Mn(HO₂)₂(H₂O)₄]", "known_error": "Against 76 potentials that were measured, or follow from measured constants, ωB97M-V's values with 12 outer waters were 0.20 V off on average (34% of their mean size), with a mean error of +0.12. The other methods' average misses were: PBE0-D3(BJ) 0.19, r²SCAN-D4 0.31, CCSD(T) 0.08 (on 12). Between like-charged cases that differ only in the ion or the ligand, the 104 changes were off by 35% of their measured mean size, and 96% of the 83 of 0.2 V or more had the right sign. Within one oxidation state, the 46 changes were off by 14% of their measured mean size, and 100% of the 35 of 0.2 V or more had the right sign. The check of ωB97M-V, whose marks were 0.3 V, 50% and 85%, was passed. For the 4 with this case's charges, the mean error was +0.19. For the 7 with this ion, the mean error was +0.19, with a standard deviation of 0.16. Too few have this ligand to give an error for those.", "scatter": "Independent searches of one solute's outer waters scatter by about 6 kJ/mol, which here is a standard deviation of about 0.08 in the value.", "standard potential against the hydrogen electrode, in V": {"ωB97M-V": 0.52, "PBE0-D3(BJ)": 0.44, "r²SCAN-D4": -0.15}, "agreement": "The 3 methods differ in sign, and span 0.67, or 129% of ωB97M-V's value. They share the structures and the model of the water, whose errors aren't in that spread."}, {"model": "with no outer waters", "equation": "[Mn(HO₂)₂(H₂O)₄]⁺ + e⁻ ⇌ [Mn(HO₂)₂(H₂O)₄]", "known_error": "Against 76 potentials that were measured, or follow from measured constants, ωB97M-V's values with no outer waters were 0.47 V off on average (83% of their mean size), with a mean error of +0.43. The other methods' average misses were: PBE0-D3(BJ) 0.36, r²SCAN-D4 0.27, LC-ωPBE-D3(BJ) 0.44, CCSD(T) 0.29 (on 12). Between like-charged cases that differ only in the ion or the ligand, the 104 changes were off by 29% of their measured mean size, and 99% of the 83 of 0.2 V or more had the right sign. Within one oxidation state, the 46 changes were off by 18% of their measured mean size, and 100% of the 35 of 0.2 V or more had the right sign. The check of ωB97M-V, whose marks were 0.3 V, 50% and 85%, was missed. For the 4 with this case's charges, the mean error was +0.48. For the 7 with this ion, the mean error was +0.57, with a standard deviation of 0.27. Too few have this ligand to give an error for those.", "standard potential against the hydrogen electrode, in V": {"ωB97M-V": 0.54, "PBE0-D3(BJ)": 0.19, "r²SCAN-D4": -0.35, "LC-ωPBE-D3(BJ)": 0.3}, "agreement": "The 4 methods differ in sign, and span 0.89, or 165% of ωB97M-V's value. They share the structures and the model of the water, whose errors aren't in that spread.", "in_another_continuum": {"ωB97M-V in C-PCM": 0.6}}], "free_energy's_parts_kJ_per_mol, with H₂ as the reductant": {"ωB97M-V energy in a vacuum": 909.8, "ωB97M-V SMD solvation": 183.7, "the protons' cited hydration": -1112.5, "B3LYP-D4 nuclear motion, with spin and symmetry": -32.8, "total with no outer waters": -51.8, "ωB97M-V change to the model with outer waters": 2.0, "total with 12 outer waters": -49.9}, "species": [{"species": "[Mn(HO₂)₂(H₂O)₄]⁺", "spin": "quintet", "spins_tried": ["quintet"], "ωB97M-V_⟨S²⟩": 6.091, "coordination_number": 6, "shape": "octahedral", "opposite_each_other": ["H₂O and H₂O", "H₂O and O of HO₂", "H₂O and O of HO₂"], "bonds_to_the_centre": [{"donor": "O of HO₂", "B3LYP-D4_lengths_Å": [1.884, 1.887], "ωB97M-V_bond_orders": [0.57, 0.57]}, {"donor": "H₂O", "B3LYP-D4_lengths_Å": [2.057, 2.058, 2.268, 2.268], "ωB97M-V_bond_orders": [0.23, 0.23, 0.14, 0.14]}], "ωB97M-V_charges_e": {"Mn": 1.64, "HO₂, on average": -0.53, "H₂O, on average": 0.1}, "ωB97M-V_spin_on_the_centre": 3.98, "the_ligands'_movable_protons_are_on": {"O": 2}, "most_positive_proton": {"on": "O", "ωB97M-V_charge_e": 0.444, "B3LYP-D4_bond_length_Å": 0.973}, "ωB97M-V_levels_eV": {"highest filled": -9.491, "lowest empty": -1.016}, "ωB97M-V_dipole_D": 11.45, "ωB97M-V_SMD_solvation_energy_kJ_per_mol": -369.9, "B3LYP-D4_zero_point_energy_kJ_per_mol": 347.7, "symmetry_number": 2, "searched": {"relaxations by the learned potential": 352, "constitutions ranked by DFT": 42, "forms that DFT began to relax": 18}, "other_forms": [{"form": "[Mn(HO₂)(H₂O₂)(OH)(H₂O)₃]⁺", "spin": "quintet", "shape": "octahedral", "donors": {"O of HO₂": 1, "OH of H₂O₂": 1, "H₂O": 3, "OH": 1}, "the_ligands'_movable_protons_are_on": {"O": 2, "O, bound to the centre": 1}, "free_energy_above_it_with_no_outer_waters_kJ_per_mol": {"ωB97M-V": 15.2, "PBE0-D3(BJ)": 16.7, "r²SCAN-D4": 21.3, "LC-ωPBE-D3(BJ)": 14.8}}, {"form": "[Mn(HO₂)₂(H₂O)₃]⁺", "spin": "quintet", "shape": "square pyramidal", "donors": {"O of HO₂": 2, "H₂O": 3}, "the_ligands'_movable_protons_are_on": {"O": 2}, "free_energy_above_it_with_no_outer_waters_kJ_per_mol": {"ωB97M-V": 15.8, "PBE0-D3(BJ)": 11.2, "r²SCAN-D4": 14.8, "LC-ωPBE-D3(BJ)": 9.7}}], "B3LYP-D4_harmonic_wavenumbers_cm⁻¹": "60 67 79 86 93 130 134 145 150 158 160 180 185 232 254 258 263 270 276 350 356 365 367 374 375 474 482 500 550 584 594 728 734 926 939 1342 1348 1558 1560 1573 1577 3576 3597 3696 3698 3753 3754 3773 3775 3830 3831", "B3LYP-D4_atoms_Å": "Mn 0.000 0.000 0.000; O -0.220 0.501 -1.803; O 0.221 -0.518 -2.707; O -1.333 1.738 1.702; O -1.342 1.281 0.344; O -1.442 -1.738 -0.204; O 1.671 1.482 0.397; O 0.227 -0.430 1.999; O 1.407 -1.429 -0.459; H -0.593 -1.025 -2.889; H -0.782 2.542 1.665; H -1.178 -2.573 0.216; H -2.334 -1.554 0.131; H 2.406 1.172 0.951; H 2.086 1.831 -0.408; H -0.321 0.233 2.473; H -0.077 -1.307 2.291; H 1.412 -1.499 -1.438; H 2.322 -1.240 -0.188", "its_clusters_with_outer_waters": [{"hydrogen_bonds_given_to_the_outer_waters": 8, "hydrogen_bonds_taken_from_them": 5, "ωB97M-V_charge_on_them_e": 0.36, "B3LYP-D4_bonds_to_the_centre_Å": {"O of HO₂": [1.897, 1.898], "H₂O": [2.016, 2.023, 2.266, 2.351]}, "ωB97M-V_chemical_potential_less_that_with_no_outer_waters_kJ_per_mol": -26.6}], "the_first_cluster's_B3LYP-D4_atoms_Å": "Mn 0.000 0.000 0.000; O 0.231 0.392 -1.842; O 0.459 -0.781 -2.633; O -1.669 1.895 1.269; O -1.141 1.516 -0.009; O -1.721 -1.460 -0.201; O 1.899 1.243 0.612; O -0.085 -0.266 1.997; O 1.219 -1.610 -0.113; H -0.470 -1.038 -2.881; H -0.927 2.459 1.645; H -1.492 -2.386 0.066; H -2.419 -1.141 0.430; H 2.515 0.602 1.026; H 2.322 1.547 -0.228; H -0.758 0.322 2.383; H -0.269 -1.204 2.334; H 1.450 -1.770 -1.047; H 2.061 -1.515 0.426; O -3.448 -0.311 1.540; H -4.222 -0.051 0.978; H -2.919 0.507 1.631; O 3.163 -1.087 1.571; H 4.081 -1.373 1.454; H 2.836 -1.527 2.402; O -2.201 -1.186 -2.831; H -2.169 -1.427 -1.870; H -2.659 -1.912 -3.282; O 2.478 1.955 -1.957; H 1.682 1.384 -2.088; H 3.201 1.492 -2.408; O 0.533 3.176 2.017; H 1.133 2.519 1.588; H 0.734 3.126 2.964; O -5.322 0.554 -0.242; H -4.613 0.819 -0.886; H -5.820 -0.148 -0.688; O 1.129 -4.870 -0.922; H 1.130 -4.435 -1.790; H 1.956 -4.578 -0.506; O -0.536 -2.661 2.901; H -0.654 -3.222 2.097; H -1.449 -2.529 3.262; O -3.118 -2.118 3.585; H -3.316 -1.432 2.902; H -3.281 -1.685 4.437; O 2.114 -2.350 3.731; H 1.160 -2.490 3.536; H 2.129 -1.818 4.542; O -3.224 1.289 -1.834; H -2.966 0.487 -2.333; H -2.498 1.397 -1.175; O -0.992 -3.976 0.542; H -1.657 -4.680 0.543; H -0.228 -4.320 0.012"}, {"species": "[Mn(HO₂)₂(H₂O)₄]", "spin": "sextet", "spins_tried": ["sextet"], "ωB97M-V_⟨S²⟩": 8.753, "coordination_number": 6, "shape": "octahedral", "opposite_each_other": ["H₂O and H₂O", "H₂O and O of HO₂", "H₂O and O of HO₂"], "bonds_to_the_centre": [{"donor": "O of HO₂", "B3LYP-D4_lengths_Å": [2.086, 2.092], "ωB97M-V_bond_orders": [0.27, 0.26]}, {"donor": "H₂O", "B3LYP-D4_lengths_Å": [2.28, 2.283, 2.325, 2.326], "ωB97M-V_bond_orders": [0.13, 0.13, 0.12, 0.11]}], "ωB97M-V_charges_e": {"Mn": 1.42, "HO₂, on average": -0.78, "H₂O, on average": 0.03}, "ωB97M-V_spin_on_the_centre": 4.77, "the_ligands'_movable_protons_are_on": {"O": 2}, "most_positive_proton": {"on": "O", "ωB97M-V_charge_e": 0.428, "B3LYP-D4_bond_length_Å": 0.971}, "ωB97M-V_levels_eV": {"highest filled": -8.226, "lowest empty": 0.622}, "ωB97M-V_dipole_D": 11.96, "ωB97M-V_SMD_solvation_energy_kJ_per_mol": -186.2, "B3LYP-D4_zero_point_energy_kJ_per_mol": 337.7, "symmetry_number": 2, "searched": {"relaxations by the learned potential": 528, "constitutions ranked by DFT": 75, "forms that DFT began to relax": 19}, "other_forms": [{"form": "[Mn(HO₂)₂(H₂O)₃]", "spin": "sextet", "shape": "trigonal bipyramidal", "donors": {"O of HO₂": 2, "H₂O": 3}, "the_ligands'_movable_protons_are_on": {"O": 2}, "free_energy_above_it_with_no_outer_waters_kJ_per_mol": {"ωB97M-V": 0.7, "PBE0-D3(BJ)": -5.8, "r²SCAN-D4": -1.0, "LC-ωPBE-D3(BJ)": -6.4}}, {"form": "[Mn(HO₂)(H₂O₂)(OH)(H₂O)₂]", "spin": "sextet", "shape": "trigonal bipyramidal", "donors": {"O of HO₂": 1, "OH of H₂O₂": 1, "H₂O": 2, "OH": 1}, "the_ligands'_movable_protons_are_on": {"O": 2, "O, bound to the centre": 1}, "free_energy_above_it_with_no_outer_waters_kJ_per_mol": {"ωB97M-V": 7.8, "PBE0-D3(BJ)": -2.4, "r²SCAN-D4": 4.9, "LC-ωPBE-D3(BJ)": -3.5}}], "B3LYP-D4_harmonic_wavenumbers_cm⁻¹": "62i 26 48 68 78 86 92 109 114 137 151 175 177 190 198 214 230 242 252 259 267 301 344 355 363 372 394 437 445 480 533 717 803 882 886 1261 1267 1568 1570 1578 1585 3387 3516 3704 3742 3757 3758 3807 3811 3816 3836", "B3LYP-D4_atoms_Å": "Mn 0.000 0.000 0.000; O 0.057 -2.212 -1.874; O -0.495 -1.962 -0.531; O -1.666 0.701 1.040; O -1.566 2.127 1.390; O -0.727 0.532 -2.143; O 1.093 -0.541 1.926; O 0.762 2.151 0.082; O 2.022 -0.545 -1.013; H 0.059 -3.182 -1.929; H -2.290 2.526 0.878; H -0.604 -0.309 -2.621; H -0.187 1.178 -2.626; H 2.061 -0.585 1.863; H 0.912 0.036 2.685; H 0.000 2.466 0.628; H 1.552 2.290 0.626; H 1.637 -1.269 -1.557; H 2.363 0.102 -1.650", "its_clusters_with_outer_waters": [{"hydrogen_bonds_given_to_the_outer_waters": 8, "hydrogen_bonds_taken_from_them": 7, "ωB97M-V_charge_on_them_e": 0.01, "B3LYP-D4_bonds_to_the_centre_Å": {"O of HO₂": [2.098, 2.14], "H₂O": [2.292, 2.293, 2.294, 2.302]}, "ωB97M-V_chemical_potential_less_that_with_no_outer_waters_kJ_per_mol": -31.7}], "the_first_cluster's_B3LYP-D4_atoms_Å": "Mn 0.000 0.000 0.000; O 0.470 -2.692 -1.220; O -0.616 -1.902 -0.635; O -1.716 0.487 1.182; O -1.846 1.931 1.388; O -0.802 1.127 -1.827; O 1.218 -0.923 1.721; O 0.725 2.094 0.595; O 1.925 -0.409 -1.177; H 0.804 -3.177 -0.424; H -2.350 2.221 0.585; H -1.010 0.588 -2.637; H -0.177 1.836 -2.092; H 2.164 -0.702 1.544; H 1.046 -0.546 2.618; H -0.137 2.347 1.006; H 1.401 2.101 1.324; H 1.659 -1.327 -1.424; H 2.082 0.096 -2.016; O 0.798 0.335 4.124; H -0.189 0.196 4.092; H 1.108 -0.147 4.905; O 1.128 3.118 -1.882; H 1.070 2.917 -0.915; H 0.929 4.060 -1.986; O 3.684 -0.068 0.910; H 3.246 -0.185 0.037; H 4.436 -0.703 0.942; O -3.980 -0.134 -0.151; H -4.085 0.713 -0.618; H -3.154 0.026 0.386; O -2.846 -1.933 -1.997; H -1.971 -2.016 -1.500; H -3.354 -1.316 -1.422; O 5.810 -1.824 1.115; H 5.523 -2.749 1.179; H 6.407 -1.809 0.350; O -3.041 2.460 -1.024; H -3.060 3.365 -1.368; H -2.249 2.030 -1.434; O 2.359 1.162 -3.344; H 2.020 1.980 -2.912; H 3.305 1.318 -3.485; O 2.583 1.926 2.557; H 3.102 1.246 2.074; H 2.029 1.418 3.186; O 1.205 -3.630 1.247; H 2.117 -3.944 1.341; H 1.228 -2.686 1.538; O -1.792 -0.207 3.704; H -1.802 0.030 2.722; H -2.467 0.355 4.112; O -1.557 -0.469 -3.859; H -2.133 -1.021 -3.261; H -2.165 -0.037 -4.478"}], "run_times": ["a search by a learned potential (OrbMol-v2, with a cheap continuum), with single points and forces by B3LYP-D4 in C-PCM water in PySCF, 3 runs (19 to 22 atoms): 471 to 728 s each on 8 vCPUs (AMD EPYC).", "relaxation of the likeliest forms by B3LYP-D4 in C-PCM water, in PySCF, 5 runs (19 to 22 atoms): 454 to 1,229 s each on 8 vCPUs (AMD EPYC, Intel Xeon).", "a search by a learned potential (OrbMol-v2, with a cheap continuum and a closed-shell stand-in for the centre), with single points and forces by B3LYP-D4 in C-PCM water in PySCF (19 atoms): 450 s on 8 vCPUs (AMD EPYC).", "a search by a learned potential (OrbMol-v2, with a cheap continuum), with single points by B3LYP-D4 in C-PCM water in PySCF, 2 runs (3 to 22 atoms): 18 to 268 s each on 8 vCPUs (AMD EPYC, Intel Xeon).", "relaxation of the likeliest forms by B3LYP-D4 in C-PCM water, in PySCF (3 atoms): 17 s on 4 vCPUs (AMD EPYC).", "vibrations by B3LYP-D4 in C-PCM water, in PySCF, 2 runs (2 to 3 atoms): 5 to 7 s each on 4 vCPUs (AMD EPYC).", "def2-TZVPD single points in PySCF, in four functionals in SMD water, and in ωB97M-V also in C-PCM and a vacuum, 16 runs (2 to 19 atoms): 5 to 963 s each on 4 vCPUs (AMD EPYC, Intel Xeon).", "vibrations by B3LYP-D4 in C-PCM water, in PySCF, 6 runs (16 to 19 atoms): 242 to 405 s each on 16 vCPUs (AMD EPYC, Intel Xeon).", "a search of outer waters by a learned potential (OrbMol-v2, with a cheap continuum), 2 runs (55 atoms): 622 to 1,024 s each on 32 vCPUs (AMD EPYC, Intel Xeon).", "relaxation with outer waters by B3LYP-D4 in C-PCM water, in PySCF, 2 runs (55 atoms): 1,120 to 1,340 s each on 16 vCPUs (AMD EPYC).", "vibrations with outer waters by B3LYP-D4 in C-PCM water, in PySCF, 6 runs (55 atoms): 1,957 to 3,453 s each on 32 vCPUs (AMD EPYC, Intel Xeon).", "def2-TZVPD single points in PySCF, in three functionals in SMD water, 2 runs (55 atoms): 998 to 1,176 s each on 32 vCPUs (Intel Xeon).", "relaxation by B3LYP-D4 in C-PCM water, in PySCF (2 atoms): 17 s on 4 vCPUs (AMD EPYC)."]}